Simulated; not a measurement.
{"material": "amorphous Hf₅₈Al₄₂ oxide", "family": "amorphous high-κ oxides", "design": {"base": "Hf", "second": "Al", "second_percent": 42, "third": null, "third_percent": 0, "fourth": null, "fourth_percent": 0, "nitrogen": 0}, "nominal_atomic_percent": {"Al": 15.05, "Hf": 20.79, "O": 64.16}, "method": "One cell of this glass, which learned potentials quenched from the melt and DFT then relaxed. One cell's values scatter about the glass's. Springs kept the hot anions from pairing. So fast a quench leaves more disorder than a real glass has, and the composition may really crystallise or unmix. VASP then calculated the cells in r²SCAN+rVV10 at one k-point, without spin. A cell counts as relaxed if no force is over 0.15 eV/Å. A learned potential proposes how the ions follow a strain or a field, and directions in which it slides are pinned. That can leave one cell's modulus a fifth too high. The moduli are Voigt's averages, an upper bound. Neighbours are counted within 1.32 times the cation's usual distance to its three nearest anions, and their means are over the cations. The mean bond length averages each kind of bond's median. The formation energy is from the elements' crystals and molecules, whose runs had their own cutoff and k-meshes, with no correction. The electrons' responses are plain r²SCAN's. The spectrum is of independent electrons on a finer mesh, with the empty bands raised by HSE06's shift. Tauc's line is fitted where α is 30,000 to 200,000 per cm, and no gap is given where it ends well below the cells' lowest transitions. The index is at 633 nm, from ε∞ in a finite field, with that spectrum's dispersion.", "check_against_measurements": {"summary": "Against measurements on dense films and bulk glasses of oxides and oxynitrides, this method's mean error, and its root-mean-square error in a change, were: density 1% low and 5% (45 cases); Young's modulus 18% low and 21% (29 cases); index 1% high and 3% (34 cases); dielectric constant κ 3% low and 37% (76 cases); Tauc gap 13% low and 23% (31 cases, and 1 with no value). Over amorphous materials of all sorts, they were 1% high and 2% for 50 bond lengths, and 1% high and 13% for 53 coordination numbers. No formation energy or thermal conductivity was compared.", "properties": {"density": {"bar": "met", "least_change_taken_as_resolved": "12%"}, "Young's modulus": {"bar": "missed, with an error in a change of 21% (23% among films), against a bar of 11% and 64% for predicting no change", "least_change_taken_as_resolved": "26%"}, "refractive index": {"bar": "missed, with an error in a change of 4.1% among films, against a bar of 3.5% and 19% for predicting no change", "least_change_taken_as_resolved": "7%"}, "dielectric constant κ": {"bar": "missed, with an error in a change of 37% (45% among films), against a bar of 15% and 90% for predicting no change", "least_change_taken_as_resolved": "57%"}, "Tauc gap": {"bar": "missed, with an error in a change of 23%, against a bar of 9% and 39% for predicting no change", "least_change_taken_as_resolved": "26%"}, "mean bond length": {"bar": "missed, with an error in a change of 2.7% among films, against a bar of 2% and 22% for predicting no change", "least_change_taken_as_resolved": "4%"}, "mean coordination number": {"bar": "missed, with an error in a change of 13% (15% among films), against a bar of 10% and 69% for predicting no change", "least_change_taken_as_resolved": "17%"}}}, "atoms_in_the_cell": {"Al": 16, "Hf": 21, "O": 66}, "density_g_per_cm3": 7.462, "youngs_modulus_gpa": 148.421, "mean_coordination": 5.811, "mean_bond_length_angstrom": 2.008, "formation_energy_ev_per_atom": -3.518, "bulk_modulus_gpa": 142.906, "shear_modulus_gpa": 55.928, "failures": [], "structure_from_the_learned_potential": {"cubic_cell_side_angstrom": 10.547, "positions_angstrom": {"Al": [[6.725, 7.849, 8.327], [1.367, 3.062, 9.874], [3.664, 0.995, 5.391], [2.996, 6.845, 2.852], [7.829, 8.856, 4.906], [0.617, 5.412, 1.381], [0.835, 0.934, 3.054], [4.936, 8.874, 6.185], [5.986, 0.3, 4.173], [9.237, 3.006, 0.956], [1.1, 6.218, 5.435], [2.945, 4.201, 4.631], [3.873, 4.749, 10.185], [7.331, 3.364, 4.682], [2.997, 2.916, 1.972], [5.442, 4.749, 2.55]], "Hf": [[8.983, 7.672, 10.35], [8.783, 2.456, 7.715], [6.678, 4.755, 9.605], [8.632, 6.523, 3.079], [9.576, 0.672, 5.216], [5.189, 2.95, 6.998], [3.012, 10.371, 8.37], [10.461, 4.03, 3.842], [6.425, 2.195, 1.349], [10.274, 8.233, 7.237], [0.591, 8.68, 3.619], [3.893, 6.051, 7.481], [0.758, 5.448, 8.458], [6.575, 0.121, 9.007], [7.929, 5.719, 6.539], [3.901, 10.479, 1.952], [5.985, 7.307, 1.089], [0.151, 0.219, 9.693], [2.896, 7.85, 10.37], [8.29, 10.267, 1.898], [1.615, 2.701, 6.916]], "O": [[10.431, 3.592, 7.979], [10.364, 10.261, 2.321], [0.142, 7.301, 9.215], [7.897, 0.092, 4.093], [2.098, 6.458, 1.343], [7.695, 7.078, 5.095], [8.589, 4.661, 4.584], [3.531, 8.357, 8.563], [6.068, 9.223, 4.873], [8.923, 0.737, 8.716], [7.748, 3.287, 0.021], [3.954, 3.894, 3.171], [2.237, 1.264, 2.158], [9.107, 8.465, 3.652], [2.577, 5.987, 4.325], [10.027, 6.094, 6.737], [4.941, 6.293, 10.208], [1.951, 6.336, 7.027], [10.292, 2.064, 3.816], [0.425, 4.636, 10.337], [9.004, 9.473, 6.16], [4.661, 0.336, 9.316], [7.673, 8.233, 1.735], [1.658, 1.477, 8.91], [4.097, 0.138, 3.879], [2.183, 3.906, 8.398], [8.023, 4.357, 8.133], [0.059, 6.189, 3.836], [6.267, 6.241, 7.831], [9.381, 9.587, 0.143], [5.458, 1.595, 5.376], [0.782, 8.019, 5.505], [4.412, 8.693, 0.977], [7.57, 6.241, 10.487], [8.274, 2.227, 5.719], [0.882, 10.459, 4.545], [8.439, 1.779, 1.98], [4.631, 6.417, 2.435], [2.539, 2.329, 4.95], [3.815, 4.369, 6.22], [9.955, 6.868, 1.407], [6.482, 4.216, 5.963], [3.601, 10.008, 6.375], [6.107, 0.227, 2.403], [3.494, 1.744, 7.165], [1.145, 4.286, 5.481], [4.481, 7.243, 6.125], [2.705, 5.989, 9.394], [7.123, 0.567, 0.271], [2.443, 8.561, 2.874], [0.026, 2.093, 0.183], [10.525, 1.522, 6.701], [5.411, 4.109, 0.786], [6.656, 1.977, 8.053], [2.022, 9.705, 10.361], [6.156, 9.249, 7.462], [6.502, 3.27, 3.137], [1.449, 3.986, 2.534], [6.902, 5.816, 2.436], [4.432, 1.778, 1.394], [8.45, 7.607, 8.067], [4.844, 4.194, 8.685], [0.795, 9.713, 8.038], [9.556, 4.433, 2.015], [6.81, 8.611, 9.888], [2.795, 3.516, 0.319]]}}, "structure_relaxed_by_dft": {"cubic_cell_side_angstrom": 10.523, "positions_angstrom": {"Al": [[6.704, 7.818, 8.312], [1.348, 3.064, 9.835], [3.646, 0.987, 5.373], [3.006, 6.844, 2.862], [7.81, 8.853, 4.903], [0.619, 5.408, 1.408], [0.816, 0.921, 3.032], [4.921, 8.84, 6.158], [5.968, 0.309, 4.155], [9.222, 3.01, 0.957], [1.087, 6.213, 5.425], [2.928, 4.192, 4.613], [3.85, 4.726, 10.145], [7.306, 3.359, 4.686], [2.989, 2.899, 1.962], [5.429, 4.725, 2.549]], "Hf": [[8.959, 7.644, 10.328], [8.769, 2.448, 7.721], [6.661, 4.735, 9.566], [8.596, 6.509, 3.091], [9.557, 0.667, 5.214], [5.167, 2.944, 6.975], [3.013, 10.346, 8.348], [10.427, 4.01, 3.851], [6.406, 2.186, 1.335], [10.262, 8.22, 7.207], [0.58, 8.628, 3.55], [3.878, 6.053, 7.467], [0.751, 5.444, 8.446], [6.588, 0.114, 8.971], [7.907, 5.72, 6.53], [3.877, 10.444, 1.935], [5.976, 7.278, 1.094], [0.173, 0.21, 9.707], [2.921, 7.814, 10.352], [8.256, 10.238, 1.886], [1.621, 2.698, 6.907]], "O": [[10.433, 3.558, 8.039], [10.362, 10.215, 2.263], [0.134, 7.294, 9.188], [7.877, 0.113, 4.092], [2.099, 6.456, 1.358], [7.685, 7.073, 5.074], [8.565, 4.658, 4.583], [3.536, 8.321, 8.529], [6.053, 9.206, 4.857], [8.907, 0.723, 8.705], [7.745, 3.271, 0.001], [3.945, 3.877, 3.161], [2.225, 1.259, 2.152], [9.073, 8.476, 3.645], [2.558, 5.976, 4.316], [10.018, 6.069, 6.711], [4.896, 6.293, 10.187], [1.935, 6.355, 7.014], [10.251, 2.052, 3.793], [0.422, 4.644, 10.334], [8.967, 9.459, 6.176], [4.667, 0.334, 9.282], [7.66, 8.2, 1.732], [1.666, 1.473, 8.894], [4.09, 0.15, 3.864], [2.2, 3.914, 8.377], [8.028, 4.363, 8.104], [0.059, 6.184, 3.815], [6.224, 6.214, 7.829], [9.344, 9.556, 0.126], [5.45, 1.592, 5.37], [0.758, 8.011, 5.463], [4.43, 8.677, 0.971], [7.541, 6.217, 10.46], [8.26, 2.238, 5.721], [0.844, 10.413, 4.509], [8.424, 1.767, 1.959], [4.628, 6.397, 2.445], [2.524, 2.327, 4.937], [3.789, 4.356, 6.205], [9.943, 6.876, 1.424], [6.45, 4.218, 5.953], [3.591, 9.976, 6.357], [6.099, 0.224, 2.39], [3.48, 1.725, 7.147], [1.131, 4.284, 5.482], [4.482, 7.204, 6.079], [2.682, 5.979, 9.376], [7.099, 0.556, 0.265], [2.473, 8.566, 2.86], [0.035, 2.09, 0.193], [10.497, 1.536, 6.691], [5.404, 4.103, 0.774], [6.645, 1.992, 8.047], [2.047, 9.686, 10.353], [6.138, 9.214, 7.439], [6.488, 3.247, 3.135], [1.446, 3.983, 2.54], [6.889, 5.784, 2.427], [4.416, 1.776, 1.382], [8.419, 7.54, 8.018], [4.828, 4.18, 8.66], [0.801, 9.695, 8.028], [9.53, 4.434, 2.024], [6.825, 8.586, 9.86], [2.776, 3.511, 0.318]]}}, "run_times": ["melt and quench on the learned potential PET-MAD-S 1.6 (with VASP's single points, to correct its pressure), 4 runs (98 to 103 atoms): 2,919 to 6,478 s each on 4 vCPUs (AMD EPYC, Intel Xeon).", "r²SCAN+rVV10 relaxation in VASP, 6 runs (98 to 103 atoms): 214 to 1,431 s each on 16 vCPUs (AMD EPYC, Intel Xeon).", "r²SCAN response to a field in VASP, 4 runs (98 to 103 atoms): 679 to 1,940 s each on 16 vCPUs (AMD EPYC).", "r²SCAN+rVV10 force constants in VASP, 4 runs (98 to 103 atoms): 515 to 835 s each on 16 vCPUs (AMD EPYC, Intel Xeon).", "r²SCAN+rVV10 elastic constants in VASP, 6 runs (98 to 103 atoms): 656 to 1,142 s each on 16 vCPUs (AMD EPYC, Intel Xeon).", "HSE06 levels in VASP, 4 runs (98 to 103 atoms): 139 to 243 s each on 16 vCPUs (AMD EPYC, Intel Xeon).", "r²SCAN optical spectrum in VASP, 4 runs (98 to 103 atoms): 424 to 606 s each on 16 vCPUs (AMD EPYC, Intel Xeon).", "melt and quench on the learned potential PET-MAD-S 1.6, 2 runs (103 atoms): 4,311 to 4,903 s each on 4 vCPUs (Intel Xeon)."]}